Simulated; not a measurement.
{"formula": "Cs2NpB2O7", "space_group": "C2/c", "property": "magnetic ground state among collinear orders", "method": {"name": "r²SCAN", "program": "dft", "known_error": "On compounds of Ce, Yb and the actinides in our tests, it told rightly whether a magnet has a net moment or is an antiferromagnet in 29 of 41, and gave moments to 30 of 43 that have no magnetic order."}, "notes": ["The moments are spins alone, and a site's is that within a sphere whose radius is about 0.4 of its atom's shortest bond.", "A label such as O4 counts that element's sites, in the structure's order.", "The values with spin–orbit coupling rest on a further run, with no atom moved and the spins started along c. All the others leave it out. A small change in an actinide's spin doesn't show that the coupling matters little.", "A partly filled 5f shell has several states in r²SCAN, and a calculation can end in one that is up to 0.1 eV per atom above the lowest, with another gap and another ranking of the magnetic orders.", "The moments on neptunium are the spins alone, without the orbital moment, which opposes the spin and is usually as large or larger. The real moments on neptunium, and their order, may be quite different, or they may vanish.", "r²SCAN puts the filled 5f levels of neptunium too high and the empty ones too low, so the real gap may be much wider than r²SCAN's, as it was by 1.5 to 2 eV in our tests of three dioxides.", "With spin–orbit coupling a gap in r²SCAN is usually too narrow, so it needn't be nearer the real one than the gap without."], "caution": "Some of these results are doubtful; see the notes after them.", "structure": {"cell": {"a": 13.165, "b": 5.325, "c": 13.334, "beta": 117.14}, "sites": [["Cs", "8f", 0.1027, 0.2191, 0.6505], ["Np", "4c", 0.25, 0.25, 0], ["B", "8f", 0.0871, 0.2577, 0.3527], ["O", "4e", 0, 0.1712, 0.25], ["O", "8f", 0.119, 0.4981, 0.8678], ["O", "8f", 0.1343, 0.0768, 0.4334], ["O", "8f", 0.1888, 0.3045, 0.0962]], "relaxed_in": "r²SCAN", "starting_structure": "a guess, made by putting other elements into another crystal's structure, and relaxing or resizing it with learned potentials"}, "values": {"magnetic_order": "ferromagnetic", "kind_of_order_is_decided_in_this_method": false, "net_moment_μB_per_formula_unit": 1.0, "magnetisation_T": 0.056, "site_moments_μB": {"Np": 0.85, "O4": -0.04}, "with_spin_orbit": {"sizes_of_spin_moments_μB": {"Np": 0.79}, "net_spin_moment_μB_per_formula_unit": 0.95}, "without_it_on_the_same_k_points": {"sizes_of_spin_moments_μB": {"Np": 0.85}, "net_spin_moment_μB_per_formula_unit": 1.0}, "list_of_orders": [{"order": "spins opposed in none of the Np–Np pairs at 5.33 Å, none at 6.91 Å and all at 7.10 Å", "energy_meV_per_magnetic_atom": 0.0}, {"order": "spins opposed in none of the Np–Np pairs at 5.33 Å, half at 6.91 Å and none at 7.10 Å", "energy_meV_per_magnetic_atom": 0.0}, {"order": "spins opposed in none of the Np–Np pairs at 5.33 Å, all at 6.91 Å and all at 7.10 Å", "energy_meV_per_magnetic_atom": 0.0}, {"order": "spins opposed in none of the Np–Np pairs at 5.33 Å, all at 6.91 Å and none at 7.10 Å", "energy_meV_per_magnetic_atom": 0.0}, {"order": "parallel spins", "energy_meV_per_magnetic_atom": 0}, {"order": "spins opposed in all of the Np–Np pairs at 5.33 Å, none at 6.91 Å and half at 7.10 Å", "energy_meV_per_magnetic_atom": 0.1}]}, "ground_state": {"method": "r²SCAN", "program": "dft", "energy_above_hull_meV_per_atom": 0}, "notes_on_the_results": {"notes": ["By their coarse meshes of k-points, the list's energies can be several meV off.", "The lowest orders that were compared lie within 1 meV per magnetic atom of each other, so in this method the crystal would order only below about 10 K, if at all, unless other pairs of spins couple more strongly.", "The magnetic order is undecided, since the lowest states are too close to rank with confidence. One of them has opposed spins and no net moment, and the values are for another.", "This is the lowest state found from ten collinear starts. The list's distances and energies, per Np, are from rougher runs with fewer k-points, on the structure relaxed from parallel spins. The list leaves out further states, from 0.0 up."]}}